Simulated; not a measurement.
{"formula": "Ca3AsN", "space_group": "Pnma", "property": "band gap's change with temperature", "method": {"name": "the non-adiabatic theory of Allen, Heine and Cardona, with r²SCAN's electrons and harmonic phonons from displaced atoms in a supercell, and a learned potential's thermal expansion", "program": "VASP 6.6.1, with our DFT code for the Born charges, the electronic permittivity and the expansion's effect on the gap; UPET 0.3.1 for the learned potentials; phonopy 4.13.0 to test the phonons; and our own scripts for the force constants, the longest polar waves, Fröhlich's estimate and the expansion", "known_error": "In our tests on tetrahedral group IV, III–V and II–VI semiconductors, 12 slopes near 300 K were typically 12% off measurement, mostly too gentle, and 15 zero-point shifts 40% off (most against the values in Miglio et al., arXiv:2011.12765), mostly too large in size, but other crystals may err far more: in LiH the method missed nearly all of the gap's measured fall from 0 to 300 K."}, "notes": ["Each shift, and each change of the cell, is from the static crystal, whose atoms are at rest. A band edge's shift is positive upward in energy. The edges' wave vectors are the ground state's, and a real or warm crystal may order its valleys otherwise. Excitons, spin–orbit coupling and the phonons' anharmonicity are left out.", "The thermal expansion is by the quasi-harmonic approximation to first order, in the learned potential PET-OMAD, on a structure that the potential relaxed and DFT didn't. Its strains are put on the cell that is given, and DFT gives their effect on the gap.", "Such potentials' expansions are typically 10 to 20% off measurement, and sometimes far more, and they often err on which axis expands more.", "The phonons were calculated in one supercell, of 40 atoms and with one wave vector for its electrons, and interpolated to a mesh of 12×8×12, with a correction for longer polar waves.", "A broadening of the levels by 20 meV leaves the polar phonons' part of the slope unsure by about 20%, and usually too steep.", "Fröhlich's binding, αħω, is what the field of the polar phonons alone would give a carrier at its band edge, and is only for comparison. Its mass is the square of the mean of √m over directions and over the edge's bands, a polar phonon's energy from the edge.", "The gap at 300 K is the ground state's gap plus the shift, so it has that gap's error.", "The remaining notes are on the crystal's structure and ground state.", "The gap in r²SCAN is typically 20 to 30% too narrow, by our tests."], "caution": "Some of these results are doubtful; see the notes after them.", "structure": {"cell": {"a": 6.699, "b": 9.502, "c": 6.701}, "sites": [["Ca", "4c", 0.0062, 0.25, 0.0396], ["Ca", "8d", 0.2186, 0.0204, 0.7186], ["As", "4c", 0.4834, 0.25, -0.0019], ["N", "4a", 0, 0, 0]], "relaxed_in": "r²SCAN", "starting_structure": "a measured one from the Crystallography Open Database"}, "values": {"slope_at_300_K_meV_per_K": 0.02, "zero_point_shift_meV": -78, "shift_at_300_K_meV": -62, "change_from_0_to_300_K_meV": 16, "band_gap_at_300_K_in_r²SCAN_eV": 1.2, "by_vibrations_at_a_fixed_lattice": {"slope_at_300_K_meV_per_K": -0.06, "zero_point_shift_meV": -92, "shift_at_300_K_meV": -93}, "by_thermal_expansion": {"slope_at_300_K_meV_per_K": 0.08, "zero_point_shift_meV": 14, "shift_at_300_K_meV": 31}, "valence_edge_at_a_fixed_lattice": {"at": "Γ", "slope_at_300_K_meV_per_K": -0.01, "zero_point_shift_meV": 41, "shift_at_300_K_meV": 33}, "conduction_edge_at_a_fixed_lattice": {"at": "Γ", "slope_at_300_K_meV_per_K": -0.07, "zero_point_shift_meV": -51, "shift_at_300_K_meV": -60}, "frohlich_coupling": {"hole": 1.2, "electron": 1.2}, "frohlich_binding_meV": {"hole": 48, "electron": 46}, "frohlich_mass_m_e": {"hole": 0.47, "electron": 0.42}, "mean_electronic_permittivity": 7.4, "mean_static_permittivity": 24.0, "mean_polar_phonon_meV": 39, "mean_phonon_meV": 27, "rms_displacement_along_one_axis_pm": {"N": {"0 K": 5.7, "300 K": 8.0}, "Ca": {"0 K": 5.4, "300 K": 11.2}, "As": {"0 K": 4.7, "300 K": 10.4}}, "volume_change_in_a_learned_potential_percent": {"0 K": 0.67, "300 K": 1.55}, "axes_change_at_300_K_in_a_learned_potential_percent": {"a": 0.5, "b": 0.35, "c": 0.69}}, "ground_state": {"method": "r²SCAN", "program": "our DFT code", "energy_above_hull_meV_per_atom": 0, "band_gap_eV": 1.26, "magnetic_order": "none"}, "notes_on_the_results": {"notes": ["A second learned potential, PET-MAD, gives its own expansion, likewise of a structure that it relaxed, which moves the gap by +16 meV at 0 K and +38 meV at 300 K, with a slope of +0.097 meV/K.", "Halving that mesh moves the shifts at 0 and 300 K by 23 and 12 meV, and the slope by 0.06 meV/K, so they are rough.", "In VASP's runs for the vibrations, the gap between the wave vectors of the ground state's edges is 1.27 eV before any shift.", "The gap's slope is positive here, in all or at a fixed lattice, and we haven't shown that this method gets any gap's widening right. Such a slope can hang on soft vibrations, which depend on the functional."]}, "run_times": {"this_property": ["Our DFT code, r²SCAN single point, 8 runs (20 atoms): from 28 s to 49 s (both of those: 96 k-points) on 4 vCPUs, summing to 4.5 min.", "Our DFT code, r²SCAN DFPT permittivity and Born charges with their ground state (20 atoms, 72 k-points, further k-points of its own for the field's response): 90 s on 16 vCPUs (AMD EPYC).", "The learned potential PET-OMAD, relaxation, and quasi-harmonic phonons in supercells (20-atom unit cell): 5.0 min on 4 vCPUs (AMD EPYC).", "Our DFT code, r²SCAN single point with band energies, 7 runs (20 atoms, 24 k-points): from 8 s (bands at 58 k-points) to 15 s (bands at 52 k-points) on 16 vCPUs, summing to 86 s.", "The learned potential PET-MAD, relaxation, and quasi-harmonic phonons in supercells (20-atom unit cell): 6.8 min on 4 vCPUs (AMD EPYC)."]}}